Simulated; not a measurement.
{"formula": "Ca3Ni8Cu", "space_group": "R-3m", "property": "plasma frequency and Fermi velocity", "method": {"name": "r²SCAN", "program": "The DFT code and BoltzTraP2 26.3.1", "known_error": "In our tests on 28 metals, its plasma frequencies missed the measured ones by 13% in the median and were mostly too high, most of all in the magnets Fe and FeSn, at 1.7 and 2.6 times the measured."}, "notes": ["BoltzTraP2 interpolated the bands from 826 irreducible k-points. The sums over the Fermi surface are at 300 K, without spin–orbit coupling. The plasma frequency is Drude's, unscreened. All electrons are taken to have one mean free path λ, which isn't calculated. Correlations that make electrons heavier are left out.", "These are the figures of the magnetic order that is given, and can change much with that order.", "The remaining notes are on the crystal's structure and ground state.", "r²SCAN can give a metal moments that are too large, or that the real one lacks, and can choose the wrong order."], "caution": "The crystal's structure or ground state is in some doubt; see the notes after the results.", "structure": {"cell": {"a": 4.971, "c": 24.142}, "sites": [["Ca", "3a", 0, 0, 0], ["Ca", "6c", 0, 0, 0.1386], ["Ni", "6c", 0, 0, 0.3323], ["Ni", "18h", 0.1672, 0.8328, 0.2537], ["Cu", "3b", 0, 0, 0.5]], "relaxed_in": "r²SCAN", "starting_structure": "a calculated one from the Open Quantum Materials Database"}, "values": {"plasma_frequency_eV": 3.18, "rms_fermi_velocity_1e5_m_per_s": 2.89, "resistivity_times_mean_free_path_1e-16_ohm_m2": 15.9, "lowest_plasma_frequency_eV": 2.57, "highest_plasma_frequency_eV": 3.45, "resistivity_times_mean_free_path_along_best_axis_1e-16_ohm_m2": 14.1, "resistivity_times_mean_free_path_along_worst_axis_1e-16_ohm_m2": 21.2, "spin_polarisation_of_current_percent": 12}, "ground_state": {"method": "r²SCAN", "program": "dft", "energy_above_hull_meV_per_atom": 3, "magnetic_order": "ferromagnetic", "kind_of_order_is_decided_in_this_method": false}, "notes_on_the_results": {"notes": ["The plasma frequency is 3.45 eV in the ab plane and 2.57 along c, with a root mean square of 3.18.", "The resistivity times λ is 14.1 × 10⁻¹⁶ Ω m² in the ab plane and 21.2 along c, with a harmonic mean of 15.9.", "The mean plasma frequency is 2.38 eV for the majority spin and 2.12 eV for the minority spin, which add in squares. In these sums the two spins have 0.18 and 0.49 states per eV and atom, with root-mean-square velocities of 4.20 and 2.23 × 10⁵ m/s. With one relaxation time, the current's spin polarisation is 12%, in favour of the majority spin.", "The remaining notes are on the crystal's structure and ground state.", "The magnetic order is undecided, since the lowest states are too close to rank with confidence."]}, "run_times": {"this_property": ["r²SCAN single point with band energies, 8 runs (12 atoms, 512 k-points, spin-polarised): from 21 s (bands at 58 k-points) to 58 s (bands at 413 k-points) on 16 vCPUs (AMD EPYC), summing to 6.0 min.", "BoltzTraP2, band interpolation and Boltzmann transport, 4 runs (12 atoms, 19 bands): from 7 s (58 irreducible k-points) to 11 s (826 irreducible k-points) on 4 vCPUs (AMD EPYC), summing to 35 s.", "Together these used 98 vCPU-minutes."]}}